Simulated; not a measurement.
{"step": "TiBr4* → TiBr3* + Br*", "covered_by": "I*, 8 in the cell, or 5.9 a nm²", "face": "C54-TiSi₂(111)", "about": "Part of a network of reactions for the thermal atomic layer deposition of TiSi2 on itself. The slab was cut from the crystal at rev-vdW-DF2's lattice (a = 4.805, b = 8.267, c = 8.541 Å), and is 6.9 Å thick, with its lowest 42% of atoms held and Si outermost. In rev-vdW-DF2 it had the lowest surface energy of 26 endings of 9 low-index faces that aren't polar, each in its smallest cell, at chemical potentials midway between those of the film's equilibria with its two neighbouring solids. In rev-vdW-DF2's tests of this slab with Cl, CO and an adatom, a finer k-mesh than the energies' moved an energy of adsorption by up to 0.01 eV (1.1%), a wider cell (where the site was the same) by 0.006 eV (0.5%), and more held layers by 0.04 eV (3.5%), where the percentages are of those energies' mean size. The film is taken to be this form of the crystal, though it may grow in another, or be amorphous.", "method": "Plane-wave PAW DFT in our DFT code. rev-vdW-DF2 made the structures and vibrations, from starts that learned potentials proposed, and r²SCAN+rVV10, optB88-vdW and RPBE are single points on those structures. optB88-vdW is close kin to rev-vdW-DF2, so their agreement shows little. RPBE has no dispersion, so it binds large fragments too weakly, to the slab and to each other. A star marks what is adsorbed. Energies are electronic, with no zero-point energy unless they say so. PET-MAD ran with D3 dispersion. The slab is Ti24Si48, with its lowest 30 atoms held, in a cell of 1.36 nm² by 27.5 Å, with a dipole correction. Its k-mesh is 2×2 shifted for structures and 3×3 for energies, which are extrapolated from a Gaussian smearing of 0.2 eV. Each energy had a search for lower electronic states. rev-vdW-DF2's also tested for a magnet, and the other methods have spin only where it found one. In a bond or a structure the slab's atoms are marked (s) and the layer's (l), and z is from the slab's highest atom under the layer alone. Atoms count as bonded within 1.22 times the sum of their covalent radii plus 0.1 Å, and hollows of different stacking aren't told apart. Wavenumbers are with the slab held still, so by the reduced mass the stretch of a bond to one of its atoms is too low, by up to about half where that atom is much the lighter. The layer is held still too, so the stretch of a heavy atom's bond to one of its light atoms can be several times too low. The layer's copies are spectators, and whatever the equation names is added to them. Every structure has that same count, which stay whole on the slab but are arranged anew, and its energy is taken against the layer alone, as its own search arranged it, which needn't be the lowest way. What is added can squeeze the spectators into the rest of a small cell, which can cost more than on a wide face at this coverage. Only a metal atom that is added, bare or in a complex, may bond to spectators, and not if one of its ligands is their like. Any other bond to one counts as another species, and so as another step. Whether such a layer would form, or last at a process's temperature, isn't tested here. Each reactant and product is at its lowest found, in a cell of its own with the whole layer. But TiBr4* was sought by landing the free molecule, so a lower form may lie behind a barrier. A path may pass through such a form, and the values still count from the given one.", "the_layer_alone_in_rev-vdW-DF2": {"copies_by_their_bonds": {"I to 1 Si and 1 Ti": 6, "I to 1 Si": 2}}, "search": "The learned potential PET-MAD began 18 scans and 40 guesses with the bonds half made, tried tops in 80 further arrangements of the spectators, and refined the lowest. DFT tried 3 of its lowest paths, and a lower one may exist. Moves between sites, of the spectators too, are taken to be faster than the step.", "known_errors": ["Against 15 barriers of small molecules on Ru, Rh, Ir and NiAl, derived from measurements (three are those of functionals that match molecular beams, one of them RPBE), the mean absolute error was 0.41 eV (46% of the mean size) in rev-vdW-DF2, 0.50 (55%) in r²SCAN+rVV10, 0.35 (39%) in optB88-vdW and 0.16 (18%) in RPBE. On average rev-vdW-DF2 put the 7 from the gas 0.56 eV (77%) too low, the 5 splittings on the surface 0.29 eV (31%) too low and the 3 recombinations 0.28 eV (22%) too high. In rev-vdW-DF2, 29 differences between them of over 0.2 eV (0.87 on average) were 58% off, and 86% had the right sign. So rev-vdW-DF2 missed our pass mark (0.2 eV and 25%, with differences under 50% off and 85% right in sign). RPBE met it. Trends between faces are barely tested. No measured case had a halogen, a precursor or a large ligand, or was on Mo or a silicide.", "In all 26 whole reactions that were checked against tabulated enthalpies (of metal halides, carbonyls and RuO₄), all four methods put the way from the gaseous precursor to the film too far uphill, by a mean 1.6 to 1.9 eV a molecule (47% to 57% of the mean size). Their spread doesn't show this error, and how it's shared among the steps is unknown.", "That check is of clean faces. Among spectators only two values were checked, water's binding among O on Ru and CO's barrier to burning among O on Rh (with 0.44 of a layer, against the measured 0.5), and the mean absolute error was 0.18 eV (20% of the mean size) in rev-vdW-DF2, 0.33 (37%) in r²SCAN+rVV10, 0.18 (21%) in optB88-vdW and 0.27 (30%) in RPBE. These are too few for a pass.", "A lower arrangement may exist. A fragment that is no step's reactant has seldom had such a start.", "Of 161 random states and tops on covered faces, a search twice as long from another seed found one lower by over 0.1 eV for 29 (18%), by 1.12 eV at most, and only a higher one for 25. It found one for 1 of the 2 that had none.", "In 14 random cases with no spin in the narrower cells, VASP's r²SCAN+rVV10 gave the saddles' heights over their two ends within 0.008 eV of this program's on average (1.0% of their mean size), and 0.04 eV at worst."], "outcome": "On the lowest proposed path DFT couldn't converge this step's saddle, so the barrier is only an estimate, which may be too high or too low. The top is no stationary point: DFT relaxed it with its reacting coordinates held where PET-MAD's path was highest, and with springs on any other bond within the adsorbate that was about to part. ", "top_above_the_reactants_eV": {"clean": {"rev-vdW-DF2": 0.22, "r²SCAN+rVV10": 0.26, "optB88-vdW": 0.23, "RPBE": 0.14}}, "top_above_the_free_molecule_eV": {"clean": {"rev-vdW-DF2": -0.77, "r²SCAN+rVV10": -0.71, "optB88-vdW": -0.75, "RPBE": 0.68}}, "in_rev-vdW-DF2": {"apart": {"TiBr4*": "no bond to the slab"}, "at_the_top": {"bonds_to_the_slab_Å": {"Br2–Ti(s)": [2.77]}, "own_bonds_Å": {"Ti1–Br2": 3.11, "Ti1–Br3": 2.35, "Ti1–Br4": 2.35, "Ti1–Br5": 2.35}, "bader_charge_e": -0.18, "bader_charges_e": {"Ti1": 1.7, "Br2": -0.56, "Br3": -0.45, "Br4": -0.43, "Br5": -0.45}, "work_function_eV": {"the_layer_alone": 4.99, "with_it": 5.3}, "wavenumbers_cm-1": "15i 19 20 38 45 53 67 75 81 94 128 160 305 333 369", "to_the_nearest_spectators_Å": ["Ti1–I(l) 2.63", "Br3–I(l) 3.86", "Br5–I(l) 3.93"]}}, "notes": ["TiBr4* is bound differently on the clean face (Ti to 2 Si and 1 Ti; Br to 1 Ti (×2)), so the two faces' values are of unlike states.", "The two faces' tops are bound in unlike ways, so their difference includes a change of path.", "In RPBE the reactant lies above the free molecule at this structure, so barriers and rates from that state mean little there."], "doubts": ["The barrier to getting through the layer from the gas has no estimate here, and may be what limits this step.", "Some of these results are doubtful; see the notes after them."], "notes_on_the_results": {"doubts": ["In rev-vdW-DF2 1 of 5 starts of TiBr4* on the clean face didn't stay as they were. The lowest of those became TiBr3* + Br*, 0.01 eV below the given state, which may be short-lived."]}, "run_times": ["a search for a fragment's layers with the learned potential PET-MAD (90 atoms): 1,979 s on 16 vCPUs (AMD EPYC).", "anneals by molecular dynamics, and relaxations with a learned potential, and not DFT (80 atoms): 102 s on one shared H100.", "relaxations with a learned potential, and not DFT (80 atoms): 1 s on one shared H100.", "rev-vdW-DF2 relaxation of a slab in our DFT code, 5 runs (80 atoms): 59 to 98 s each on 16 vCPUs (AMD EPYC, Intel Xeon).", "rev-vdW-DF2 single point on a slab in our DFT code, with a search for lower electronic states, 4 runs (80 to 85 atoms): 53 to 795 s each on 16 vCPUs (AMD EPYC, Intel Xeon).", "a search for a fragment's poses with the learned potential PET-MAD (77 atoms): 675 s on 16 vCPUs (AMD EPYC).", "a search for a step's saddles with the learned potential PET-MAD, 2 runs (77 to 85 atoms): 1,013 to 1,495 s each on 16 vCPUs (AMD EPYC).", "a search for a fragment's poses among spectators with the learned potential PET-MAD (85 atoms): 678 s on 16 vCPUs (AMD EPYC).", "rev-vdW-DF2 search for a saddle and its ends in our DFT code, with the learned potential PET-MAD choosing the steps (85 atoms): 1,150 s on 16 vCPUs (AMD EPYC).", "r²SCAN+rVV10 single point on a slab in our DFT code, with a search for lower electronic states, 2 runs (80 to 85 atoms): 117 to 146 s each on 16 vCPUs (AMD EPYC).", "optB88-vdW single point on a slab in our DFT code, with a search for lower electronic states, 2 runs (80 to 85 atoms): 64 to 125 s each on 16 vCPUs (Intel Xeon).", "RPBE single point on a slab in our DFT code, with a search for lower electronic states, 2 runs (80 to 85 atoms): 54 to 161 s each on 16 vCPUs (AMD EPYC, Intel Xeon).", "rev-vdW-DF2 force constants of an adsorbate by finite differences in our DFT code (85 atoms): 415 s on 16 vCPUs (AMD EPYC)."]}